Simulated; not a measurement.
{"series": "Binding of L, with a charge of 0, to give La(III) with 1 × L, at a net charge of +3", "what_changes": "the ligand L", "about": "These values are gathered from the members' own records, and the series may have further members that aren't given here. A pair of members is compared in the methods that have both. The methods disagree on it if two put it in opposite orders, each by more than any stated margin, and it's otherwise too close to tell if one is within that margin. Signs are counted likewise. A percentage is null where the mean size is within the margin. Agreement between methods doesn't show that they're right.", "quantities": [{"quantity": "log₁₀ K of binding, with 12 outer waters", "methods_and_checks": ["Single points in def2-TZVPD and SMD water, with any CCSD(T) in a local approximation (DLPNO) and near its basis limit, on B3LYP-D4's structures and vibrations of the lowest forms that a learned potential proposed, at 25 °C. Any CCSD(T) has ωB97M-V's outer waters. All methods share their arrangements, which scatter by about 6 kJ/mol a solute, so small differences between members may be chance. Against 553 binding constants that were measured, or follow from measured constants, ωB97M-V's values with 12 outer waters were 2.5 powers of ten off on average (50% of their mean size), with a mean error of +1.8. The other methods' average misses were: PBE0-D3(BJ) 3.3, r²SCAN-D4 2.9, CCSD(T) 2.5 (on 131). Between like-charged cases that differ only in the ion or the ligand, the 2741 changes were off by 67% of their measured mean size, and 92% of the 1754 of a power of ten or more had the right sign. Within one oxidation state, the 2708 changes were off by 67% of their measured mean size, and 92% of the 1736 of a power of ten or more had the right sign. The check of ωB97M-V, whose marks were 2 powers of ten, 50% and 85%, was missed."], "members": [{"member": "ammonia, as NH₃", "note": "[La(H₂O)₉]³⁺ + NH₃ ⇌ [La(NH₃)(H₂O)₇]³⁺ + 2 H₂O.", "ωB97M-V": 0.1, "PBE0-D3(BJ)": 2.0, "r²SCAN-D4": 0.3}, {"member": "hydroxylamine, as NH₂OH", "note": "[La(H₂O)₉]³⁺ + NH₂OH ⇌ [La(NH₂OH)(H₂O)₇]³⁺ + 2 H₂O.", "ωB97M-V": 1.6, "PBE0-D3(BJ)": 5.0, "r²SCAN-D4": 2.7}], "agreement": {"margin": 0.5, "all methods": {"on_each_member's_sign": {"agree": 1, "disagree": 0, "too_close_to_tell": 1}, "on_each_pair's_order": {"agree": 1, "disagree": 0}}, "PBE0-D3(BJ) against ωB97M-V": {"on_each_member's_sign": {"agree": 1, "disagree": 0, "too_close_to_tell": 1}, "on_each_pair's_order": {"agree": 1, "disagree": 0}, "mean_difference": 2.65, "mean_absolute_difference_as_percent_of_the_mean_size": 311.8, "mean_absolute_difference_in_changes_between_members_as_percent_of_their_mean_size": 100.0}, "r²SCAN-D4 against ωB97M-V": {"on_each_member's_sign": {"agree": 1, "disagree": 0, "too_close_to_tell": 1}, "on_each_pair's_order": {"agree": 1, "disagree": 0}, "mean_difference": 0.65, "mean_absolute_difference_as_percent_of_the_mean_size": 76.5, "mean_absolute_difference_in_changes_between_members_as_percent_of_their_mean_size": 60.0}}}, {"quantity": "log₁₀ K of binding, with no outer waters", "methods_and_checks": ["Single points in def2-TZVPD and SMD water, with any CCSD(T) in a local approximation (DLPNO) and near its basis limit, on B3LYP-D4's structures and vibrations of the lowest forms that a learned potential proposed, at 25 °C. Each species' form was chosen by ωB97M-V, allowing for outer waters, and so needn't be its lowest without them, or in another method. Against 553 binding constants that were measured, or follow from measured constants, ωB97M-V's values with no outer waters were 9.3 powers of ten off on average (185% of their mean size), with a mean error of +9.3. The other methods' average misses were: PBE0-D3(BJ) 10.0, r²SCAN-D4 10.1, LC-ωPBE-D3(BJ) 10.4, CCSD(T) 9.1 (on 188). Between like-charged cases that differ only in the ion or the ligand, the 2741 changes were off by 121% of their measured mean size, and 93% of the 1754 of a power of ten or more had the right sign. Within one oxidation state, the 2708 changes were off by 120% of their measured mean size, and 93% of the 1736 of a power of ten or more had the right sign. The check of ωB97M-V, whose marks were 2 powers of ten, 50% and 85%, was missed."], "members": [{"member": "ammonia, as NH₃", "note": "[La(H₂O)₉]³⁺ + NH₃ ⇌ [La(NH₃)(H₂O)₇]³⁺ + 2 H₂O.", "ωB97M-V": -0.4, "PBE0-D3(BJ)": 1.0, "r²SCAN-D4": -0.7, "LC-ωPBE-D3(BJ)": 1.2}, {"member": "hydroxylamine, as NH₂OH", "note": "[La(H₂O)₉]³⁺ + NH₂OH ⇌ [La(NH₂OH)(H₂O)₇]³⁺ + 2 H₂O.", "ωB97M-V": -1.9, "PBE0-D3(BJ)": -0.1, "r²SCAN-D4": -1.4, "LC-ωPBE-D3(BJ)": -0.4}], "agreement": {"margin": 0.5, "all methods": {"on_each_member's_sign": {"agree": 0, "disagree": 1, "too_close_to_tell": 1}, "on_each_pair's_order": {"agree": 1, "disagree": 0}}, "PBE0-D3(BJ) against ωB97M-V": {"on_each_member's_sign": {"agree": 0, "disagree": 0, "too_close_to_tell": 2}, "on_each_pair's_order": {"agree": 1, "disagree": 0}, "mean_difference": 1.6, "mean_absolute_difference_as_percent_of_the_mean_size": 139.1, "mean_absolute_difference_in_changes_between_members_as_percent_of_their_mean_size": 26.7}, "r²SCAN-D4 against ωB97M-V": {"on_each_member's_sign": {"agree": 1, "disagree": 0, "too_close_to_tell": 1}, "on_each_pair's_order": {"agree": 1, "disagree": 0}, "mean_difference": 0.1, "mean_absolute_difference_as_percent_of_the_mean_size": 34.8, "mean_absolute_difference_in_changes_between_members_as_percent_of_their_mean_size": 53.3}, "LC-ωPBE-D3(BJ) against ωB97M-V": {"on_each_member's_sign": {"agree": 0, "disagree": 0, "too_close_to_tell": 2}, "on_each_pair's_order": {"agree": 1, "disagree": 0}, "mean_difference": 1.55, "mean_absolute_difference_as_percent_of_the_mean_size": 134.8, "mean_absolute_difference_in_changes_between_members_as_percent_of_their_mean_size": 6.7}}}, {"quantity": "the product's shortest bond from the centre to that ligand, in Å", "methods_and_checks": ["B3LYP-D4 in C-PCM water, with no outer waters. Each species' form was chosen by ωB97M-V, allowing for outer waters, and so needn't be its lowest without them, or in another method."], "members": [{"member": "ammonia, as NH₃", "note": "In [La(NH₃)(H₂O)₇]³⁺.", "B3LYP-D4": 2.71}, {"member": "hydroxylamine, as NH₂OH", "note": "In [La(NH₂OH)(H₂O)₇]³⁺.", "B3LYP-D4": 2.462}]}]}